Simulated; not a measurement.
{"formula": "V2B", "space_group": "Fddd", "property": "electric field gradients and quadrupole couplings", "method": {"name": "r²SCAN", "program": "dft", "known_error": "In our tests on 74 crystals, 83 quadrupole couplings of various elements lay typically 10% from the measured ones, and within 25% four times in five, though small ones can be far off."}, "notes": ["The gradients are for atoms at rest. Vzz is the tensor's principal value of largest size. A coupling is the size of eQVzz/h, for the isotope's tabulated quadrupole moment Q (Stone, IAEA, INDC(NDS)-0833, 2021). A site's number counts its element's sites in the structure's order."], "caution": "Some of these results are doubtful; see the notes after them.", "structure": {"origin_choice": 2, "cell": {"a": 4.37, "b": 7.605, "c": 15.054}, "sites": [["V", "16f", 0.125, 0.2931, 0.125], ["V", "16g", 0.125, 0.125, 0.542], ["B", "16g", 0.125, 0.125, 0.0002]], "relaxed_in": "r²SCAN", "starting_structure": "a calculated one from the Alexandria database"}, "values": {"sites": {"V1": {"Vzz_1e21_V_per_m2": 1.94, "asymmetry": 0.24, "isotope": "51V", "quadrupole_coupling_size_MHz": 2.45, "highest_NQR_line_MHz": 0.521}, "V2": {"Vzz_1e21_V_per_m2": 1.94, "asymmetry": 0.72, "isotope": "51V", "quadrupole_coupling_size_MHz": 2.44, "highest_NQR_line_MHz": 0.494}, "B": {"Vzz_1e21_V_per_m2": 1.26, "asymmetry": 0.04, "Vzz_axis": "towards a neighbouring B", "isotope": "11B", "quadrupole_coupling_size_MHz": 1.24, "highest_NQR_line_MHz": 0.619}}}, "ground_state": {"method": "r²SCAN", "program": "dft", "energy_above_hull_meV_per_atom": 61, "magnetic_order": "none"}, "notes_on_the_results": {"notes": ["Among the atoms of B, Vzz lies along 2 different directions.", "By Löwdin's projections, B's p orbital along the axis of Vzz holds 0.76 electrons, and the two across it 1.03 each on average. These counts move charge from anions to cations, so they compare only between sites with like neighbours, and to about 0.03 electron. In our tests such counts followed large changes of a gradient, but not always those of about 10%.", "At V1 and V2, a coarser mesh of k-points may change the gradient by up to a quarter, or by 0.04 × 10²¹ V/m² where it is small.", "The remaining notes are on the crystal's structure and ground state.", "Another structure of this formula, one built by analogy in space group I4/mcm, lies 5 meV per atom below the crystal."]}, "run_times": {"this_property": ["r²SCAN single point with electric field gradients, 2 runs (12 atoms): 9 s (768 k-points) and 12 s (1,500 k-points) on 16 vCPUs (AMD EPYC).", "r²SCAN single point (12 atoms, 768 k-points): 11 s on 16 vCPUs (AMD EPYC).", "Together these used 8.5 vCPU-minutes."]}}